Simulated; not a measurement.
{"material": "amorphous Ga₀.₆Al₀.₄O₁.₅ on monolayer MoTe₂", "family": "amorphous insulators on monolayer channels", "design": {"channel": "MoTe2", "host": "Ga", "guest": "Al", "share": 0.4, "nitrogen": 0}, "what": "one periodic stack of amorphous Ga₀.₆Al₀.₄O₁.₅ and monolayer MoTe₂, with two interfaces", "formula": "Al27Ga41Mo12H8O106Te24", "method": "A stack is periodic, with one perfect trigonal prismatic sheet of 12 formula units between the two faces of a film of the insulator. The film was melted and quenched alone by the learned potential PET-MAD, with every mass set to 25 u, and four hydrogens on each face, which extra anions balance (two H₂O in an oxide). Restraints kept it within 21 Å, the anions apart, and each hydrogen on an anion near its face. That potential, with D3's dispersion, laid the sheet on the film and set the stack's height. Then r²SCAN+rVV10 relaxed its atoms for up to about eight steps at Γ, and r²SCAN at one other k-point lined up the sheet and the film's middle by the potentials at their atoms. The insulator's edges are medians over 6 cells of the glass alone, which PET-MAD quenched and r²SCAN relaxed. They are from PBE0 with 1/ε∞ of exact exchange, in one snapshot of PET-MAD's zero-point and 300 K vibrations. The sheet is cut from the 2H crystal, as r²SCAN+rVV10 relaxes that. Its edges are the free sheet's in HSE06, each moved as spin–orbit coupling moves r²SCAN's. The code is our DFT code, but for the crystal, the spin–orbit shifts and the glass's ε∞, which are VASP's.", "check_against_measurements": {"summary": "This method failed its check, against 20 barriers for holes by photoemission on MoS₂ and WS₂ of one or more layers. A change of insulator was 1.31 eV off (root mean square), where 0.5 was allowed and predicting no change gives 1.28. The values were 1.0 eV off, and the worst, one each of TiO₂ and ZnO, 2.5 eV. Three changes of channel on silica were 0.95 eV off, against 0.57. Six conduction edges by internal photoemission were from 0.4 eV too low to 1.4 eV too high. These figures are from before hydrogen was tethered to the anions in the melt. The channel's gap, which the barrier for electrons subtracts, is unchecked, as are the density, the permittivity and the bonds.", "properties": {}}, "caveats": ["The barriers rest on the dipoles of the film's faces, which the potential and the assumed amount of hydrogen set, and the standard errors leave that out. The potential feels no long-range field, and nothing keeps a film unpolarised. So a stack's barriers are for the film's middle, between faces whose own can differ by 2 eV. An insulator that is grown on a sheet may meet it quite differently, and its screening of the sheet's gap isn't included.", "A stack has a gap if r²SCAN gives it over 0.3 eV at its one k-point. The others are averaged in, and the mean is unsound if they are the majority.", "By our own rule, a cell is partly crystallised if its cations' strongest Bragg peak is over half a perfect crystal's. Glassy ones have 0.15 to 0.4 of it, and some lie between.", "The hybrid's gaps of these glasses can miss those of real films by about 2 eV either way. Silica's is 9.9 eV against a measured 8.9 (Afanas'ev and Stesmans, 2000).", "The quick quench leaves defects in some films, such as molecules of water, or silicon with under four anions."], "this_stack": {"electron_barrier_ev": 0.4, "hole_barrier_ev": 3.61, "r2scan_gap_at_one_k_point_ev": 1.302}, "mean_of_all_stacks": {"electron_barrier_ev": 0.265, "hole_barrier_ev": 3.745, "percent_with_a_gap": 100.0}, "partly_crystallised": false, "strongest_bragg_peak_of_the_cations": 0.148, "closest_pair_across_without_hydrogen": {"atoms": "Te–O", "angstrom": 3.2}, "hydrogens_on_no_anion": 0, "oxygens_with_two_or_more_hydrogens": 0, "quench_ps": 14.4, "structure_from_learned_potential": {"lattice_angstrom": [[12.271, 0.0, 0.0], [-6.135, 10.627, 0.0], [0.0, 0.0, 26.296]], "sites_fractional": [["Mo", 0.1937, 0.6774, 0.0668], ["Te", 0.8612, 0.344, 0.9989], ["Te", 0.8599, 0.3443, 0.1351], ["Mo", 0.3627, 0.0111, 0.069], ["Te", 0.027, 0.6782, 0.9982], ["Te", 0.0275, 0.6756, 0.1349], ["Mo", 0.1933, 0.1775, 0.0689], ["Te", 0.8597, 0.843, 0.9993], ["Te", 0.8587, 0.842, 0.1361], ["Mo", 0.3604, 0.5105, 0.0674], ["Te", 0.0269, 0.176, 0.9998], ["Te", 0.0266, 0.1778, 0.1367], ["Mo", 0.5265, 0.8423, 0.0682], ["Te", 0.1934, 0.51, 0.9988], ["Te", 0.194, 0.5119, 0.1357], ["Mo", 0.5281, 0.3423, 0.067], ["Te", 0.196, 0.0117, 0.0023], ["Te", 0.1936, 0.0096, 0.1368], ["Mo", 0.6928, 0.6757, 0.0671], ["Te", 0.3594, 0.3421, 0.9996], ["Te", 0.3637, 0.3441, 0.1352], ["Mo", 0.861, 0.01, 0.0685], ["Te", 0.5265, 0.6761, 0.9988], ["Te", 0.5272, 0.676, 0.1361], ["Mo", 0.6935, 0.1769, 0.0674], ["Te", 0.3614, 0.8447, 0.9995], ["Te", 0.3596, 0.8421, 0.1365], ["Mo", 0.8605, 0.5108, 0.0664], ["Te", 0.5272, 0.1754, 0.9986], ["Te", 0.5288, 0.1779, 0.1367], ["Mo", 0.026, 0.8427, 0.068], ["Te", 0.693, 0.5097, 0.9981], ["Te", 0.6939, 0.5094, 0.1353], ["Mo", 0.0274, 0.3442, 0.0676], ["Te", 0.694, 0.0079, 0.0005], ["Te", 0.6933, 0.0103, 0.1362], ["O", 0.8594, 0.7506, 0.4946], ["O", 0.2728, 0.9554, 0.515], ["O", 0.4764, 0.5589, 0.5928], ["O", 0.4112, 0.9318, 0.6295], ["Ga", 0.5394, 0.9212, 0.781], ["Al", 0.7625, 0.2833, 0.6573], ["O", 0.6378, 0.2963, 0.6294], ["Ga", 0.2964, 0.4872, 0.2858], ["O", 0.3003, 0.1103, 0.7912], ["O", 0.1454, 0.8283, 0.8126], ["Ga", 0.609, 0.5631, 0.729], ["Ga", 0.1702, 0.1202, 0.7599], ["O", 0.8937, 0.5927, 0.5785], ["Ga", 0.5247, 0.8965, 0.3159], ["Ga", 0.1963, 0.9876, 0.8426], ["O", 0.4534, 0.4083, 0.7255], ["O", 0.2102, 0.5397, 0.3259], ["O", 0.1274, 0.5227, 0.4325], ["Ga", 0.9591, 0.3979, 0.823], ["Ga", 0.5295, 0.3203, 0.6764], ["O", 0.2004, 0.442, 0.6071], ["O", 0.2245, 0.8407, 0.6925], ["O", 0.8123, 0.1752, 0.4886], ["O", 0.5434, 0.5896, 0.3552], ["Al", 0.8966, 0.7334, 0.5569], ["O", 0.8046, 0.1705, 0.3443], ["O", 0.3983, 0.1503, 0.6969], ["Ga", 0.0828, 0.04, 0.311], ["Ga", 0.3324, 0.4351, 0.7495], ["O", 0.3339, 0.436, 0.4182], ["O", 0.1063, 0.2946, 0.4759], ["O", 0.4053, 0.2945, 0.6116], ["O", 0.6507, 0.5174, 0.2732], ["Al", 0.1968, 0.043, 0.403], ["Al", 0.0169, 0.5558, 0.5925], ["Ga", 0.7371, 0.4256, 0.5806], ["O", 0.33, 0.3709, 0.3194], ["Ga", 0.8554, 0.3181, 0.3051], ["Ga", 0.5722, 0.616, 0.2855], ["O", 0.6144, 0.6834, 0.6779], ["O", 0.1667, 0.724, 0.586], ["Al", 0.3587, 0.9363, 0.4663], ["Ga", 0.6141, 0.1913, 0.494], ["O", 0.1228, 0.1598, 0.6159], ["Al", 0.013, 0.0813, 0.6659], ["O", 0.2451, 0.0108, 0.6129], ["Ga", 0.577, 0.0052, 0.617], ["O", 0.8902, 0.7385, 0.835], ["O", 0.8541, 0.9833, 0.6469], ["O", 0.0132, 0.5458, 0.8568], ["O", 0.2315, 0.3627, 0.2353], ["Al", 0.8044, 0.6533, 0.2872], ["O", 0.3459, 0.8236, 0.3155], ["O", 0.7862, 0.338, 0.8113], ["O", 0.8384, 0.382, 0.7083], ["Ga", 0.0075, 0.5152, 0.7185], ["O", 0.6774, 0.506, 0.4412], ["O", 0.6917, 0.2946, 0.31], ["O", 0.9467, 0.2355, 0.8208], ["O", 0.0804, 0.942, 0.4466], ["O", 0.7354, 0.7526, 0.2817], ["Al", 0.4746, 0.4239, 0.5702], ["Ga", 0.0788, 0.2871, 0.6131], ["O", 0.9589, 0.3492, 0.2523], ["Ga", 0.2516, 0.835, 0.7616], ["O", 0.1928, 0.9797, 0.3377], ["O", 0.9289, 0.5755, 0.7605], ["Ga", 0.5131, 0.6504, 0.8311], ["O", 0.5297, 0.1721, 0.833], ["Ga", 0.8204, 0.6503, 0.4382], ["O", 0.4375, 0.614, 0.2591], ["O", 0.4195, 0.9684, 0.7662], ["O", 0.5328, 0.6683, 0.4573], ["O", 0.6357, 0.9324, 0.2648], ["Ga", 0.179, 0.2727, 0.4153], ["Al", 0.2592, 0.1579, 0.5994], ["O", 0.6302, 0.6818, 0.7797], ["O", 0.2423, 0.1452, 0.5322], ["O", 0.2126, 0.6723, 0.7624], ["O", 0.4093, 0.3997, 0.5089], ["O", 0.8412, 0.613, 0.3439], ["O", 0.0646, 0.2958, 0.3725], ["O", 0.8329, 0.9519, 0.8481], ["Ga", 0.8714, 0.3056, 0.5421], ["Al", 0.8323, 0.0709, 0.8136], ["O", 0.625, 0.8515, 0.3578], ["O", 0.6572, 0.4998, 0.6723], ["Al", 0.9419, 0.9038, 0.8471], ["Ga", 0.9025, 0.9062, 0.4568], ["O", 0.8923, 0.0493, 0.4318], ["O", 0.307, 0.5531, 0.5181], ["O", 0.3698, 0.6914, 0.6328], ["O", 0.3865, 0.6086, 0.7219], ["Ga", 0.6567, 0.1716, 0.3637], ["O", 0.5181, 0.3467, 0.3683], ["O", 0.4542, 0.7664, 0.8147], ["Ga", 0.7184, 0.6346, 0.827], ["Ga", 0.9271, 0.1252, 0.3696], ["Al", 0.1332, 0.6734, 0.4313], ["Ga", 0.1411, 0.4576, 0.4963], ["Ga", 0.6706, 0.0157, 0.5075], ["Ga", 0.7536, 0.886, 0.5918], ["Ga", 0.4587, 0.1519, 0.7656], ["O", 0.0885, 0.0321, 0.7056], ["O", 0.786, 0.7531, 0.5946], ["O", 0.6321, 0.0974, 0.5587], ["O", 0.026, 0.4733, 0.5347], ["O", 0.5318, 0.0165, 0.4717], ["O", 0.0827, 0.5756, 0.6575], ["Al", 0.5073, 0.7392, 0.6771], ["Al", 0.4361, 0.4328, 0.371], ["O", 0.6678, 0.2549, 0.4212], ["Ga", 0.6243, 0.7279, 0.4014], ["Ga", 0.6492, 0.6103, 0.6235], ["O", 0.6078, 0.6246, 0.8771], ["O", 0.7422, 0.3397, 0.5225], ["O", 0.6041, 0.2876, 0.7375], ["Al", 0.7575, 0.4176, 0.7591], ["O", 0.5887, 0.8823, 0.7203], ["O", 0.3453, 0.522, 0.8121], ["Ga", 0.749, 0.0059, 0.6934], ["O", 0.5131, 0.0344, 0.3413], ["Al", 0.6815, 0.1939, 0.8399], ["O", 0.1063, 0.1154, 0.3741], ["O", 0.4399, 0.2666, 0.2598], ["O", 0.7959, 0.7819, 0.4074], ["O", 0.1163, 0.6368, 0.2546], ["O", 0.1212, 0.6885, 0.3621], ["Al", 0.1174, 0.9901, 0.5118], ["O", 0.7328, 0.1989, 0.9012], ["O", 0.936, 0.7155, 0.2482], ["Ga", 0.3335, 0.9568, 0.3483], ["Al", 0.2995, 0.2653, 0.2652], ["O", 0.0504, 0.9127, 0.8968], ["O", 0.6933, 0.5124, 0.7807], ["Al", 0.2014, 0.878, 0.5713], ["Al", 0.2038, 0.6789, 0.3095], ["Ga", 0.953, 0.1455, 0.4979], ["Al", 0.9542, 0.5882, 0.3666], ["O", 0.0738, 0.0231, 0.8149], ["Ga", 0.3348, 0.0009, 0.6662], ["Ga", 0.9982, 0.6651, 0.8199], ["O", 0.1609, 0.1259, 0.2564], ["O", 0.2801, 0.2003, 0.4318], ["Al", 0.4076, 0.5291, 0.4754], ["O", 0.503, 0.2521, 0.4792], ["Al", 0.338, 0.5676, 0.5882], ["O", 0.9666, 0.6291, 0.4323], ["O", 0.3283, 0.0096, 0.4133], ["O", 0.6762, 0.0553, 0.8124], ["Ga", 0.7444, 0.9023, 0.301], ["O", 0.6381, 0.4959, 0.5694], ["Ga", 0.0152, 0.2571, 0.7485], ["Al", 0.6001, 0.3521, 0.4263], ["Al", 0.3284, 0.6405, 0.7779], ["O", 0.8646, 0.0776, 0.7469], ["O", 0.9115, 0.0131, 0.3152], ["Al", 0.0901, 0.448, 0.3726], ["O", 0.1822, 0.2802, 0.7566], ["Ga", 0.5777, 0.3521, 0.2987], ["O", 0.9846, 0.0169, 0.5145], ["O", 0.3278, 0.0334, 0.8869], ["O", 0.0523, 0.4225, 0.7604], ["O", 0.6118, 0.8724, 0.6254], ["O", 0.9501, 0.4452, 0.3523], ["Ga", 0.2434, 0.7269, 0.6485], ["O", 0.733, 0.9181, 0.5257], ["O", 0.9581, 0.2227, 0.5633], ["O", 0.2772, 0.7789, 0.4524], ["O", 0.8735, 0.3787, 0.608], ["O", 0.0528, 0.8613, 0.557], ["Al", 0.3585, 0.2431, 0.4895], ["O", 0.7038, 0.1179, 0.6638], ["O", 0.0074, 0.2273, 0.6774], ["H", 0.0628, 0.6727, 0.2475], ["H", 0.1407, 0.3102, 0.2337], ["H", 0.0073, 0.4404, 0.2479], ["H", 0.9393, 0.7687, 0.2207], ["H", 0.3145, 0.9657, 0.9092], ["H", 0.4599, 0.1193, 0.8571], ["H", 0.0764, 0.9797, 0.9212], ["H", 0.7207, 0.1219, 0.9158]]}, "structure_after_r2scan": {"lattice_angstrom": [[12.271, 0.0, 0.0], [-6.135, 10.627, 0.0], [0.0, 0.0, 26.296]], "sites_fractional": [["Mo", 0.2198, 0.7066, 0.0677], ["Te", 0.8871, 0.3725, 0.9987], ["Te", 0.8854, 0.3739, 0.1357], ["Mo", 0.3902, 0.0394, 0.0687], ["Te", 0.0545, 0.7067, 0.9982], ["Te", 0.0536, 0.7047, 0.1355], ["Mo", 0.2192, 0.2078, 0.0693], ["Te", 0.8836, 0.8703, 0.0004], ["Te", 0.8851, 0.8695, 0.1367], ["Mo", 0.3886, 0.5397, 0.0688], ["Te", 0.0526, 0.2046, 0.9999], ["Te", 0.0509, 0.2051, 0.1369], ["Mo", 0.5515, 0.8684, 0.0693], ["Te", 0.2201, 0.5382, 0.0002], ["Te", 0.2196, 0.5396, 0.1361], ["Mo", 0.5531, 0.3686, 0.0675], ["Te", 0.2211, 0.0413, 0.0027], ["Te", 0.2201, 0.0377, 0.1363], ["Mo", 0.7167, 0.704, 0.068], ["Te", 0.3861, 0.372, 0.9999], ["Te", 0.3904, 0.3724, 0.1361], ["Mo", 0.8877, 0.0381, 0.069], ["Te", 0.5515, 0.7044, 0.9992], ["Te", 0.5536, 0.7043, 0.1381], ["Mo", 0.7193, 0.2066, 0.0677], ["Te", 0.3879, 0.872, 0.0001], ["Te", 0.386, 0.871, 0.1375], ["Mo", 0.8883, 0.5402, 0.0667], ["Te", 0.5534, 0.2038, 0.9985], ["Te", 0.5547, 0.2053, 0.1374], ["Mo", 0.0514, 0.8696, 0.0681], ["Te", 0.7188, 0.5381, 0.9989], ["Te", 0.7202, 0.5371, 0.1352], ["Mo", 0.0516, 0.371, 0.0682], ["Te", 0.7192, 0.0354, 0.0021], ["Te", 0.7197, 0.0392, 0.1368], ["O", 0.8531, 0.7437, 0.4935], ["O", 0.2655, 0.9507, 0.5145], ["O", 0.4696, 0.5535, 0.5927], ["O", 0.4075, 0.9295, 0.6284], ["Ga", 0.5344, 0.9158, 0.7803], ["Al", 0.757, 0.2776, 0.6571], ["O", 0.6322, 0.2906, 0.6294], ["Ga", 0.289, 0.4817, 0.2851], ["O", 0.2964, 0.1041, 0.7907], ["O", 0.1406, 0.8221, 0.8107], ["Ga", 0.6053, 0.5593, 0.7284], ["Ga", 0.1657, 0.1132, 0.7598], ["O", 0.8879, 0.5868, 0.5779], ["Ga", 0.5172, 0.8906, 0.3153], ["Ga", 0.1932, 0.9809, 0.8426], ["O", 0.4497, 0.4039, 0.7242], ["O", 0.204, 0.5337, 0.3266], ["O", 0.1217, 0.5158, 0.4327], ["Ga", 0.9543, 0.3913, 0.8228], ["Ga", 0.5248, 0.3158, 0.6766], ["O", 0.1922, 0.4386, 0.6068], ["O", 0.2188, 0.837, 0.6911], ["O", 0.8065, 0.1691, 0.4883], ["O", 0.5381, 0.5857, 0.3557], ["Al", 0.8904, 0.7267, 0.5557], ["O", 0.7989, 0.1648, 0.3458], ["O", 0.3932, 0.1458, 0.6965], ["Ga", 0.0765, 0.0361, 0.3109], ["Ga", 0.3275, 0.4284, 0.7485], ["O", 0.3279, 0.4303, 0.4184], ["O", 0.0998, 0.2874, 0.4761], ["O", 0.3994, 0.2891, 0.6108], ["O", 0.6448, 0.5119, 0.276], ["Al", 0.1903, 0.037, 0.4029], ["Al", 0.0109, 0.5497, 0.5921], ["Ga", 0.7317, 0.4202, 0.5807], ["O", 0.3254, 0.3672, 0.3192], ["Ga", 0.85, 0.3117, 0.3056], ["Ga", 0.5656, 0.6114, 0.2855], ["O", 0.6104, 0.679, 0.6771], ["O", 0.1614, 0.7181, 0.5855], ["Al", 0.352, 0.9302, 0.4664], ["Ga", 0.6077, 0.1858, 0.4941], ["O", 0.1172, 0.1561, 0.6157], ["Al", 0.0074, 0.0765, 0.6657], ["O", 0.2388, 0.0055, 0.6124], ["Ga", 0.573, 0.0003, 0.617], ["O", 0.8857, 0.7334, 0.8347], ["O", 0.8485, 0.978, 0.6464], ["O", 0.01, 0.5414, 0.8549], ["O", 0.2307, 0.3589, 0.2346], ["Al", 0.7972, 0.6482, 0.2903], ["O", 0.3391, 0.8189, 0.3155], ["O", 0.7825, 0.3327, 0.8096], ["O", 0.8333, 0.3778, 0.7075], ["Ga", 0.0026, 0.5101, 0.7185], ["O", 0.6714, 0.5001, 0.4423], ["O", 0.6874, 0.2903, 0.3117], ["O", 0.9429, 0.2292, 0.8196], ["O", 0.0732, 0.9368, 0.4464], ["O", 0.7291, 0.7476, 0.2837], ["Al", 0.4689, 0.4193, 0.5699], ["Ga", 0.0721, 0.2825, 0.6131], ["O", 0.9599, 0.3411, 0.2558], ["Ga", 0.2464, 0.83, 0.7601], ["O", 0.1872, 0.9758, 0.3377], ["O", 0.9242, 0.5717, 0.7597], ["Ga", 0.5067, 0.6442, 0.8307], ["O", 0.5276, 0.1661, 0.8322], ["Ga", 0.8138, 0.6446, 0.436], ["O", 0.4313, 0.6131, 0.2613], ["O", 0.4152, 0.963, 0.7642], ["O", 0.526, 0.6634, 0.4575], ["O", 0.6305, 0.9288, 0.2652], ["Ga", 0.1735, 0.2669, 0.4152], ["Al", 0.2528, 0.1527, 0.5993], ["O", 0.6243, 0.6765, 0.779], ["O", 0.2345, 0.1397, 0.5321], ["O", 0.21, 0.6679, 0.7578], ["O", 0.4029, 0.3942, 0.5087], ["O", 0.836, 0.6125, 0.3483], ["O", 0.0579, 0.2898, 0.3731], ["O", 0.8298, 0.946, 0.8482], ["Ga", 0.8646, 0.2996, 0.5417], ["Al", 0.8279, 0.0641, 0.8138], ["O", 0.6185, 0.8484, 0.3584], ["O", 0.6543, 0.4959, 0.6718], ["Al", 0.9399, 0.899, 0.8482], ["Ga", 0.8953, 0.8998, 0.4571], ["O", 0.8857, 0.0428, 0.4322], ["O", 0.3006, 0.547, 0.5181], ["O", 0.3638, 0.6873, 0.6323], ["O", 0.3821, 0.6015, 0.7202], ["Ga", 0.6511, 0.1656, 0.3644], ["O", 0.5115, 0.3416, 0.3694], ["O", 0.4486, 0.7602, 0.813], ["Ga", 0.7137, 0.6305, 0.8265], ["Ga", 0.9214, 0.1195, 0.3702], ["Al", 0.1278, 0.6669, 0.4326], ["Ga", 0.1347, 0.4503, 0.4962], ["Ga", 0.6644, 0.0105, 0.5072], ["Ga", 0.7489, 0.8811, 0.591], ["Ga", 0.455, 0.1467, 0.7654], ["O", 0.0844, 0.0275, 0.7048], ["O", 0.7809, 0.7481, 0.5934], ["O", 0.6289, 0.0933, 0.5587], ["O", 0.0196, 0.4667, 0.5343], ["O", 0.525, 0.0102, 0.4722], ["O", 0.075, 0.5703, 0.6569], ["Al", 0.5021, 0.7334, 0.6759], ["Al", 0.4307, 0.429, 0.3709], ["O", 0.6603, 0.2482, 0.422], ["Ga", 0.617, 0.7242, 0.4013], ["Ga", 0.6454, 0.6057, 0.6231], ["O", 0.6017, 0.6183, 0.8761], ["O", 0.7358, 0.334, 0.5226], ["O", 0.5997, 0.283, 0.737], ["Al", 0.7534, 0.4135, 0.7585], ["O", 0.5824, 0.8764, 0.7191], ["O", 0.3399, 0.516, 0.8105], ["Ga", 0.7442, 0.9998, 0.6937], ["O", 0.5072, 0.0291, 0.342], ["Al", 0.6798, 0.1894, 0.8394], ["O", 0.0999, 0.1097, 0.3744], ["O", 0.4331, 0.2562, 0.2627], ["O", 0.7885, 0.7777, 0.4072], ["O", 0.1046, 0.6246, 0.257], ["O", 0.1168, 0.6819, 0.3635], ["Al", 0.1112, 0.9839, 0.5115], ["O", 0.745, 0.203, 0.8983], ["O", 0.93, 0.7069, 0.2525], ["Ga", 0.328, 0.9538, 0.3473], ["Al", 0.2951, 0.2604, 0.2649], ["O", 0.0536, 0.9063, 0.8952], ["O", 0.6892, 0.5082, 0.78], ["Al", 0.1953, 0.872, 0.5709], ["Al", 0.1979, 0.673, 0.31], ["Ga", 0.9466, 0.1386, 0.4981], ["Al", 0.9496, 0.5833, 0.3678], ["O", 0.0698, 0.0161, 0.8142], ["Ga", 0.3305, 0.9971, 0.6654], ["Ga", 0.9928, 0.6609, 0.8193], ["O", 0.1553, 0.1224, 0.2569], ["O", 0.274, 0.1937, 0.432], ["Al", 0.4014, 0.5237, 0.4754], ["O", 0.4964, 0.2466, 0.4802], ["Al", 0.3316, 0.5628, 0.588], ["O", 0.962, 0.6232, 0.4337], ["O", 0.3208, 0.0015, 0.413], ["O", 0.6719, 0.0491, 0.8116], ["Ga", 0.7386, 0.8981, 0.3012], ["O", 0.6322, 0.4903, 0.5695], ["Ga", 0.0108, 0.2513, 0.7487], ["Al", 0.5937, 0.3465, 0.4269], ["Al", 0.3235, 0.6344, 0.776], ["O", 0.8596, 0.0694, 0.7468], ["O", 0.9055, 0.0079, 0.316], ["Al", 0.0835, 0.4419, 0.3726], ["O", 0.1777, 0.2738, 0.7558], ["Ga", 0.572, 0.3457, 0.2997], ["O", 0.9776, 0.0098, 0.5152], ["O", 0.3292, 0.0229, 0.8834], ["O", 0.0478, 0.4169, 0.7598], ["O", 0.6055, 0.8657, 0.6237], ["O", 0.9431, 0.4395, 0.3532], ["Ga", 0.2354, 0.7197, 0.6489], ["O", 0.7273, 0.9131, 0.5249], ["O", 0.9509, 0.2164, 0.5633], ["O", 0.2713, 0.7717, 0.4545], ["O", 0.8675, 0.3729, 0.6076], ["O", 0.0464, 0.8542, 0.5564], ["Al", 0.3515, 0.2371, 0.4897], ["O", 0.6993, 0.1122, 0.6638], ["O", 0.0011, 0.2221, 0.6774], ["H", 0.0533, 0.6618, 0.2478], ["H", 0.1405, 0.3082, 0.2289], ["H", 0.0036, 0.4313, 0.2486], ["H", 0.9312, 0.7484, 0.2213], ["H", 0.3185, 0.9593, 0.9076], ["H", 0.4571, 0.1117, 0.8563], ["H", 0.0797, 0.9591, 0.925], ["H", 0.7325, 0.1297, 0.9164]]}, "definitions": "The barrier for holes is the channel's valence edge less the insulator's, and that for electrons is the insulator's conduction edge less the channel's. By our own rule, the glass's valence edge passes over one filled level for every 20 anions, which in oxides usually puts it 0.2 to 0.7 eV under the highest, and with nitrogen can put it further. Its conduction edge passes over up to as many empty levels that are spread over fewer than ten atoms.", "run_times": ["r²SCAN and HSE06 on the channel in our DFT code, 2 runs (3 to 12 atoms): 17 to 235 s each on 16 vCPUs (AMD EPYC, Intel Xeon).", "melt, quench and vibrations of the glass with PET-MAD, 6 runs (125 atoms): 1,431 to 3,516 s each on 4 vCPUs (AMD EPYC, Intel Xeon).", "r²SCAN relaxation of the glass in our DFT code, 6 runs (125 atoms): 185 to 654 s each on 16 vCPUs (AMD EPYC, Intel Xeon).", "levels of the glass in our DFT code, once with HSE06 and twice with dielectric-dependent PBE0, 6 runs (125 atoms): 289 to 630 s each on 16 vCPUs (AMD EPYC, Intel Xeon).", "melt and quench of the film with PET-MAD, 16 runs (182 atoms): 1,512 to 4,133 s each on 4 vCPUs (AMD EPYC, Intel Xeon).", "relaxation of the sheet on the film with PET-MAD and D3, 16 runs (218 atoms): 268 to 1,009 s each on 4 vCPUs (AMD EPYC, Intel Xeon).", "r²SCAN+rVV10 relaxation of the stack in our DFT code, 16 runs (218 atoms): 98 to 189 s each on 16 vCPUs (AMD EPYC, Intel Xeon)."]}